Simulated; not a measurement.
{"subject": "A step of wet etching: the Si–Si bond of SiH₂(OH)–Si(SiH₃)₂GeH₃, attacked in water by HO₂⁻, as an oxidant, with 3 further water molecules", "context": "The cluster is a free molecule that stands for one site of SiGe, with no lattice to hold it. The etchant is met in the SC-1 clean. Clusters and etchants are crossed systematically, so this needn't be a workable etch, and one step's rate isn't a film's etch rate.", "cluster_smiles": "O[SiH2:1][Si:2]([SiH3])([SiH3])[GeH3]", "etchant_smiles": "[O-:3][OH:4]", "numbered_atoms": "1 is the centre, 2 leaves it, and 3 or an atom like it attacks, and parts from 4. Protons on N, O, S and halogens are free to move, so the names are of the starting forms.", "total_charge": -1, "method": {"search": "A learned potential (OrbMol-v2), with a correction for the solvent that we fitted to DFT, searched at random for the complexes, intermediates and saddles, with protons passing directly or by way of the other molecules. It kept only paths on which the named etchant breaks the named bond, though a water may bind the centre too, and which leave the cluster's other bonds whole. So an attack by another of the molecules, on another bond or on a capping group may be faster. Most of that search ran on a quicker network that we taught to copy the potential, which then refined the lowest. All structures are closed shells, so no path by way of radicals, or of the solid's own electrons and holes, was searched.", "structures_and_vibrations": "B3LYP-D4 in PySCF, in a C-PCM continuum of water with SMD's radii (but at least 2 Å for metals), then converged the lowest candidates, followed each saddle downhill to both its ends by relaxations in short steps, and gave the vibrations, by differences of its forces. Its basis is def2-SVP on H to F, and def2-TZVP on heavier atoms without the main groups' f functions, with diffuse functions on N, chalcogens and halogens. Every structure, vibration and energy here is from DFT or beyond. ", "energies": "Final energies are single points by PySCF, in the def2-TZVPD basis with density fitting, in SMD's continuum of water at 25 °C, with SMD18's radii for Br and I and at least 2 Å for each metal. Elements past Kr have def2's scalar-relativistic core potentials, and there is no other relativity, no spin–orbit coupling and no counterpoise correction. The second continuum is C-PCM, with 1.2 times the van der Waals radii (1.32 Å for H, and at least 2.4 Å for metals) and no surface tensions. The values in a vacuum are on the same structures. There most ions with two or more negative charges don't bind their last electrons, which only the basis holds in. CCSD(T) is a composite estimate of its basis limit in a vacuum, with ωB97M-V's solvation energy added: Hartree–Fock in quadruple zeta, MP2's correlation extrapolated from triple and quadruple zeta (both by PySCF), and Psi4's DLPNO-CCSD(T) less its local MP2 in triple zeta, with its normal cut-offs, but for a tight one on pairs and looser ones on triples. The bases are jun-cc-pV(n+d)Z for H, B to F and Al to Cl, cc-pwCVnZ for the d block, and aug-cc-pwCVnZ less its highest diffuse shell for the heavier p block, with core potentials from Cu on. The d block's outer cores and the heavier p block's d shells are correlated, and other cores are frozen. On 14 small reactions of ours, the local approximation was 0.014 eV (0.6% of their mean size) from canonical CCSD(T) on average, and at most 0.04 eV (3%), and bound every complex a little too weakly.", "charges_and_bond_orders": "Charges, Wiberg's bond orders (both in intrinsic atomic orbitals) and frontier levels are ωB97M-V's in SMD. Atoms are numbered by their lines in that point's own structure, and angles are in degrees.", "free_energies": "A free energy adds to each method's energy the zero-point and thermal terms of a rigid rotor and harmonic oscillator, with Grimme's free-rotor entropy for soft modes, at 1 mol/L. Each state is the lowest arrangement that was found for it, with no symmetry number or entropy of conformers, so values are for one bond. Changes of conformer and of hydrogen bonds, the moves of protons away from an intermediate's centre or within the reactants' and products' complexes, and a metal's uptake of water are all taken to be fast.", "barriers_and_rates": "The barrier is the largest rise in free energy along the path, from the separate reactants, their complex, or any intermediate that is reached before that rise's top. B3LYP-D4, with estimated thermal terms, judges which minima off the path are so reached. But where such a minimum seemed deep enough to raise the barrier, and its way in lay within about 30 kJ/mol of that top, ωB97M-V at 25 °C settles it for all methods. Every method's barrier is along the path that is lowest by ωB97M-V, which needn't be its own lowest. Rates are Eyring's, with no tunnelling or recrossing. The continuum is that of pure water at 25 °C at every temperature, which is a rough stand-in for a hot or concentrated bath, and its own entropy is counted in the energy. Bringing molecules together costs a gas's entropy here, so a barrier from the separate reactants probably grows too fast with temperature, by roughly 15 kJ/mol in 100 K, and these rates give no reliable activation energy."}, "known_errors": "These calculations missed their check against measurements, in every method. On 31 measured rates of molecules in water, ωB97M-V's barriers are 13 kJ/mol (17%) off on average, which is over a hundredfold in rate. It orders 49 of 53 clearly different pairs of molecules' rates rightly, but its differences are about as far off as the measured ones are large. Against 19 etch rates of Si, Ge and their compounds, each taken as one site's barrier, it's 27 kJ/mol (30%) off, and orders only 16 of 21 clear pairs rightly, so it doesn't predict selectivities. Its 22 activation energies are 30 kJ/mol (51%) too low on average. No molecule tested an oxidation, fluoride's attack on Si, or any bond of Si or Ge but Si–O, and nothing tested HfO₂, ZrO₂, a low-k film or any III–V compound but AlN. For Si–Si and Si–H bonds, ωB97M-V's barriers are 4 kJ/mol (5%) off on average against five etch rates of silicon, in baths with no oxidant. In our oxidations by peroxides, ωB97M-V is on average 14 kJ/mol (about 12% of the barrier) above CCSD(T) at 100 highest saddles whose O–O is over 1.7 Å, by up to 49, but on average level with it at 292 shorter ones. So a barrier with a long O–O is probably too high, and its choice between two mechanisms with unlike O–O lengths is unreliable. The products' complex is the lowest oxidised form that was found, which may lie further steps beyond the last saddle. In our own tests, three new searches in place of the one, with an earlier and less thorough way of following them up, moved 102 barriers by 4 kJ/mol (6%) on average, 13 of them by over 10, and by at most 26. Converging and vibrating the structures again in a triple-zeta basis on every atom moved 21 smaller cases' barriers by 1.2 kJ/mol (1.4%) on average, and by at most 4. The forces leave out the grid's response. Adding it, on a finer grid, moved 34 structures' free energies by 0.3 kJ/mol on average (0.4% of a typical barrier), and by at most 3.", "separate_reactants": {"about": "The zero of every level is the cluster alone at 1 mol/L, and the etchant together with its waters at 1 mol/L, each in the continuum. The etchant's waters are arranged as in a further search, for forms with fewer hydrogen bonds, whose softer vibrations lower the free energy. ", "cluster": {"centre": "Si2", "centre's_charge": 0.91, "centre's_neighbours": [{"atoms": "Si2–Si3", "group": "Si(Ge)(Si)(Si), which leaves", "length_ang": 2.344, "bond_order": 0.94, "charge": -0.2}, {"atoms": "Si2–O1", "group": "OH", "length_ang": 1.67, "bond_order": 0.75, "charge": -0.91, "hydrogen_bonds_accepted": 0, "angle_from_the_leaving_atom": 111}, {"atoms": "Si2–H8", "group": "H", "length_ang": 1.489, "bond_order": 0.9, "charge": -0.17, "angle_from_the_leaving_atom": 110}, {"atoms": "Si2–H9", "group": "H", "length_ang": 1.483, "bond_order": 0.93, "charge": -0.15, "angle_from_the_leaving_atom": 112}], "highest_filled_eV": -9.408, "lowest_empty_eV": 0.672}, "etchant_with_its_waters": {"molecules": "HO₂⁻ + 3 H₂O", "highest_filled_eV": -8.871, "imaginary_modes_counted_as_real_per_cm": ["54i"]}}, "mechanism": "oxidation in several steps", "lowest_path_found": [{"point": "the reactants' complex", "molecules": "GeSi₄H₁₁O⁻ + H₂O₂ + 3 H₂O", "free_energy_at_25_C_kJ_per_mol": {"ωB97M-V": 5.9, "PBE0-D3(BJ)": 1.6, "r²SCAN-D4": -1.5, "LC-ωPBE-D3(BJ)": 10.8, "ωB97M-V in C-PCM": -0.2}, "energy_without_thermal_terms_by_ωB97M-V_kJ_per_mol": -72.1, "centre": "Si2", "centre's_charge": 0.91, "centre's_neighbours": [{"atoms": "Si2–Si3", "group": "Si(Ge)(Si)(Si), which leaves", "length_ang": 2.36, "bond_order": 0.9, "charge": -0.21}, {"atoms": "Si2–O1", "group": "O", "length_ang": 1.614, "bond_order": 0.9, "charge": -1.02, "hydrogen_bonds_accepted": 3, "angle_from_the_leaving_atom": 111}, {"atoms": "Si2–H13", "group": "H", "length_ang": 1.499, "bond_order": 0.88, "charge": -0.2, "angle_from_the_leaving_atom": 107}, {"atoms": "Si2–H14", "group": "H", "length_ang": 1.498, "bond_order": 0.88, "charge": -0.19, "angle_from_the_leaving_atom": 108}], "imaginary_modes_counted_as_real_per_cm": ["4i"]}, {"point": "saddle 1", "what": "Between the two ends of its descents, Si2–O7 forms.", "unstable_mode_per_cm": "53i", "that_mode_mostly_changes": ["Si2–O7"], "free_energy_at_25_C_kJ_per_mol": {"ωB97M-V": 30.1, "PBE0-D3(BJ)": 35.7, "r²SCAN-D4": 28.6, "LC-ωPBE-D3(BJ)": 40.2, "ωB97M-V in C-PCM": 24.3}, "energy_without_thermal_terms_by_ωB97M-V_kJ_per_mol": -50.3, "centre": "Si2", "centre's_charge": 0.93, "centre's_neighbours": [{"atoms": "Si2–Si3", "group": "Si(Ge)(Si)(Si), which leaves", "length_ang": 2.353, "bond_order": 0.9, "charge": -0.18}, {"atoms": "Si2–O1", "group": "OH", "length_ang": 1.675, "bond_order": 0.74, "charge": -0.92, "hydrogen_bonds_accepted": 0, "angle_from_the_leaving_atom": 121}, {"atoms": "Si2–O7", "group": "O(O)", "length_ang": 2.274, "bond_order": 0.21, "charge": -0.53, "hydrogen_bonds_accepted": 2, "angle_from_the_leaving_atom": 81}, {"atoms": "Si2–H13", "group": "H", "length_ang": 1.516, "bond_order": 0.83, "charge": -0.24, "angle_from_the_leaving_atom": 101}, {"atoms": "Si2–H14", "group": "H", "length_ang": 1.49, "bond_order": 0.87, "charge": -0.2, "angle_from_the_leaving_atom": 113}], "other_imaginary_modes_counted_as_real_per_cm": ["17i"]}, {"point": "intermediate 1", "what": "an adduct", "molecules": "GeSi₄H₁₃O₃⁻ + 3 H₂O", "free_energy_at_25_C_kJ_per_mol": {"ωB97M-V": 10.5, "PBE0-D3(BJ)": 18.6, "r²SCAN-D4": 10.5, "LC-ωPBE-D3(BJ)": 22.4, "ωB97M-V in C-PCM": 6.1}, "energy_without_thermal_terms_by_ωB97M-V_kJ_per_mol": -75.3, "centre": "Si2", "centre's_charge": 0.95, "centre's_neighbours": [{"atoms": "Si2–Si3", "group": "Si(Ge)(Si)(Si), which leaves", "length_ang": 2.4, "bond_order": 0.83, "charge": -0.2}, {"atoms": "Si2–O1", "group": "OH", "length_ang": 1.812, "bond_order": 0.51, "charge": -0.92, "hydrogen_bonds_accepted": 1, "angle_from_the_leaving_atom": 93}, {"atoms": "Si2–O7", "group": "O(O)", "length_ang": 1.837, "bond_order": 0.49, "charge": -0.59, "hydrogen_bonds_accepted": 0, "angle_from_the_leaving_atom": 81}, {"atoms": "Si2–H13", "group": "H", "length_ang": 1.497, "bond_order": 0.88, "charge": -0.21, "angle_from_the_leaving_atom": 115}, {"atoms": "Si2–H14", "group": "H", "length_ang": 1.49, "bond_order": 0.87, "charge": -0.21, "angle_from_the_leaving_atom": 130}]}, {"point": "saddle 2", "what": "Between the two ends of its descents, Si3–O8 forms, Si2–Si3 breaks, O7–O8 breaks and H30 moves from O1 to O7.", "unstable_mode_per_cm": "310i", "that_mode_mostly_changes": ["O7–O8", "Si3–O8"], "free_energy_at_25_C_kJ_per_mol": {"ωB97M-V": 20.8, "PBE0-D3(BJ)": 15.4, "r²SCAN-D4": -9.4, "LC-ωPBE-D3(BJ)": 48.9, "ωB97M-V in C-PCM": 8.3}, "energy_without_thermal_terms_by_ωB97M-V_kJ_per_mol": -56.5, "centre": "Si2", "centre's_charge": 1.09, "centre's_neighbours": [{"atoms": "Si2–Si3", "group": "Si(Ge)(Si)(Si), which leaves", "length_ang": 2.538, "bond_order": 0.6, "charge": -0.18}, {"atoms": "Si2–O1", "group": "OH", "length_ang": 1.732, "bond_order": 0.59, "charge": -0.91, "hydrogen_bonds_accepted": 1, "angle_from_the_leaving_atom": 164}, {"atoms": "Si2–O8", "group": "O(O)", "length_ang": 1.727, "bond_order": 0.63, "charge": -0.59, "hydrogen_bonds_accepted": 0, "angle_from_the_leaving_atom": 71}, {"atoms": "Si2–H13", "group": "H", "length_ang": 1.493, "bond_order": 0.85, "charge": -0.22, "angle_from_the_leaving_atom": 93}, {"atoms": "Si2–H14", "group": "H", "length_ang": 1.499, "bond_order": 0.83, "charge": -0.23, "angle_from_the_leaving_atom": 87}], "other_changing_bonds": [{"atoms": "Si3–O8", "length_ang": 2.572, "bond_order": 0.13}, {"atoms": "O7–O8", "length_ang": 1.594, "bond_order": 0.85}]}, {"point": "the products' complex", "molecules": "GeSi₄H₁₁O₂⁻ + 4 H₂O", "free_energy_at_25_C_kJ_per_mol": {"ωB97M-V": -499.8, "PBE0-D3(BJ)": -476.4, "r²SCAN-D4": -490.7, "LC-ωPBE-D3(BJ)": -485.6, "ωB97M-V in C-PCM": -503.4}, "energy_without_thermal_terms_by_ωB97M-V_kJ_per_mol": -573.3, "centre": "Si2", "centre's_charge": 1.34, "centre's_neighbours": [{"atoms": "Si2–Si3", "group": "Si(Ge)(O)(Si)(Si), which leaves", "length_ang": 3.116, "bond_order": 0, "charge": 0.55}, {"atoms": "Si2–O1", "group": "O", "length_ang": 1.598, "bond_order": 0.93, "charge": -1.04, "hydrogen_bonds_accepted": 3}, {"atoms": "Si2–O8", "group": "O(Si)", "length_ang": 1.666, "bond_order": 0.69, "charge": -1.0, "hydrogen_bonds_accepted": 0}, {"atoms": "Si2–H13", "group": "H", "length_ang": 1.494, "bond_order": 0.83, "charge": -0.24}, {"atoms": "Si2–H14", "group": "H", "length_ang": 1.489, "bond_order": 0.85, "charge": -0.22}], "imaginary_modes_counted_as_real_per_cm": ["46i"]}], "barrier": {"at_25_C_kJ_per_mol": {"ωB97M-V": 30.1, "PBE0-D3(BJ)": 35.7, "r²SCAN-D4": 30.0, "LC-ωPBE-D3(BJ)": 48.9, "ωB97M-V in C-PCM": 24.5}, "range_over_the_methods_kJ_per_mol": 24.4, "that_range_as_percent_of_ωB97M-V's_barrier": 81, "by_ωB97M-V_it_runs": "from the separate reactants to saddle 1", "its_parts_by_ωB97M-V_kJ_per_mol": {"energy_in_a_vacuum": -132.1, "the_continuum": 81.8, "zero_point_energy": 17.2, "thermal_enthalpy": -6.0, "minus_T_times_entropy": 69.2}, "the_same_rise_by_the_structures'_B3LYP-D4_kJ_per_mol": 44.5}, "rates": [{"celsius": 25, "barrier_by_ωB97M-V_kJ_per_mol": 30.1, "log10_of_the_rate_per_second_with_1_mol_per_L_of_etchant": {"ωB97M-V": 7.5, "PBE0-D3(BJ)": 6.5, "r²SCAN-D4": 7.5, "LC-ωPBE-D3(BJ)": 4.2, "ωB97M-V in C-PCM": 8.5}, "log10_of_the_dilute_rate_constant_from_the_separate_reactants_by_ωB97M-V_L_per_mol_s": 7.5}, {"celsius": 80, "barrier_by_ωB97M-V_kJ_per_mol": 42.1, "log10_of_the_rate_per_second_with_1_mol_per_L_of_etchant": {"ωB97M-V": 6.6, "PBE0-D3(BJ)": 5.8, "r²SCAN-D4": 6.9, "LC-ωPBE-D3(BJ)": 3.8, "ωB97M-V in C-PCM": 7.5}}], "net_reaction": {"about": "That bond's reaction with the neutral reagent, between separate molecules in the continuum with no explicit water, each at 1 mol/L but for water, which is pure. The path's own products may differ from these, as by taking up water. Against eight measured equilibria, ωB97M-V's net reactions are 28 kJ/mol (109%) too favourable for the four in which HF replaces a borate's OH, and 6 (47%) off on average for the rest.", "smiles": "OO + O[SiH2][Si]([SiH3])([SiH3])[GeH3] >> O + O[SiH2]O[Si]([SiH3])([SiH3])[GeH3]", "free_energy_at_25_C_kJ_per_mol": {"ωB97M-V": -498.9, "PBE0-D3(BJ)": -471.5, "r²SCAN-D4": -486.1, "LC-ωPBE-D3(BJ)": -487.0, "CCSD(T)": -506.7, "ωB97M-V in C-PCM": -501.4}, "energy_without_thermal_terms_by_ωB97M-V_kJ_per_mol": -515.3}, "other_saddles_or_held_points": {"about": "These are the structures' own B3LYP-D4 energies, with no thermal terms, above the reactants' complex. None is on the paths above.", "list": [{"between": ["an intermediate with the bond broken and a new group on the centre", "an adduct"], "is_a_saddle": true, "energy_kJ_per_mol": 36.6, "changing_bonds_ang": ["Si–Si 2.64"]}, {"between": ["the products' complex", "an intermediate with the bond broken and a new group on the centre"], "is_a_saddle": true, "energy_kJ_per_mol": 38.4, "changing_bonds_ang": ["Si–O 2.77", "O–O 1.61", "O–H 2.06"]}, {"between": ["the reactants' complex", "an intermediate with the bond whole"], "is_a_saddle": true, "energy_kJ_per_mol": 51.5, "changing_bonds_ang": ["Si–O 2.26"]}, {"between": ["the reactants' complex", "an adduct"], "is_a_saddle": true, "energy_kJ_per_mol": 62.4, "changing_bonds_ang": ["Si–O 2.20", "O–H 1.28", "O–H 1.15"]}, {"between": ["the products' complex", "an intermediate with the bond whole"], "is_a_saddle": true, "energy_kJ_per_mol": 73.0, "changing_bonds_ang": ["Si–Si 2.42", "Si–O 2.33", "O–O 1.60"]}]}, "starts_in_the_search": 7838, "series": ["SiH₂(OH) bound to a larger piece of Si or SiGe, in which what changes is the group that leaves", "SiH₂(OH)–Si(SiH₃)₂GeH₃ with each etchant"], "structures_ang": {"the separate cluster": ["O -2.854 1.189 0.483", "Si -1.349 1.243 1.203", "Si 0.197 -0.092 0.053", "Si 2.284 0.007 1.115", "Si -0.576 -2.304 0.003", "Ge 0.383 0.737 -2.188", "H -2.910 1.343 -0.472", "H -0.854 2.646 1.270", "H -1.579 0.760 2.586", "H 2.190 -0.510 2.506", "H 3.279 -0.813 0.375", "H 2.776 1.410 1.167", "H -0.735 -2.834 1.384", "H -1.895 -2.376 -0.681", "H 0.379 -3.178 -0.728", "H 0.955 2.170 -2.187", "H 1.315 -0.161 -3.027", "H -1.004 0.766 -2.863"], "the reactants' complex": ["O -0.410 -1.532 -0.329", "Si -1.325 -0.562 -1.239", "Si -0.911 1.707 -0.739", "Si -1.988 2.368 1.232", "Si -1.615 3.121 -2.468", "Ge 1.447 1.994 -0.431", "O 0.467 -2.366 2.688", "O -0.022 -1.093 2.207", "O -0.795 -3.990 0.648", "O 2.154 -1.788 -0.824", "O 2.966 -2.190 1.721", "H -0.734 -3.130 0.151", "H -1.055 -0.736 -2.703", "H -2.791 -0.813 -1.067", "H -1.565 1.524 2.381", "H -3.465 2.243 1.091", "H -1.683 3.786 1.571", "H -0.885 2.816 -3.729", "H -1.373 4.551 -2.135", "H -3.070 2.956 -2.733", "H 1.842 3.486 -0.364", "H 1.918 1.319 0.875", "H 2.232 1.351 -1.598", "H -0.198 -1.260 1.218", "H 1.424 -2.351 2.401", "H -0.392 -3.734 1.499", "H 1.164 -1.664 -0.672", "H 2.464 -0.935 -1.163", "H 2.738 -2.052 0.761", "H 3.459 -3.024 1.749"], "saddle 1": ["O 1.671 -2.252 1.366", "Si 1.006 -0.754 1.713", "Si -1.212 -0.257 1.106", "Si -2.643 -0.542 2.942", "Si -1.386 2.007 0.510", "Ge -2.091 -1.646 -0.632", "O 1.336 -0.410 -0.510", "O 1.709 -1.618 -1.240", "O 2.264 2.274 -3.079", "O -0.052 0.815 -2.445", "O 3.505 1.060 -0.866", "H 1.835 -2.363 0.405", "H 0.852 -0.987 3.204", "H 1.886 0.448 1.727", "H -2.220 0.313 4.086", "H -2.636 -1.955 3.414", "H -4.055 -0.188 2.622", "H -0.118 2.545 -0.047", "H -1.708 2.812 1.723", "H -2.473 2.248 -0.478", "H -2.666 -2.955 -0.041", "H -1.045 -2.061 -1.691", "H -3.238 -0.938 -1.386", "H 0.857 -1.935 -1.592", "H 2.789 1.928 -2.322", "H 1.405 1.807 -2.975", "H 0.425 0.367 -1.688", "H -0.278 0.097 -3.053", "H 3.590 1.638 -0.094", "H 2.690 0.500 -0.679"], "intermediate 1": ["O -2.426 -0.272 -0.711", "Si -1.478 -0.255 0.833", "Si 0.096 1.346 -0.013", "Si 2.111 1.535 1.158", "Si -0.902 3.465 0.035", "Ge 0.713 1.038 -2.306", "O -0.265 -0.295 2.211", "O -0.617 -1.313 3.211", "O 0.739 -3.346 1.936", "O 1.121 -2.597 -0.694", "O -1.142 -2.099 -2.201", "H -2.648 0.591 -1.092", "H -2.578 0.322 1.669", "H -1.474 -1.743 0.766", "H 2.824 0.229 1.225", "H 3.042 2.495 0.494", "H 1.916 2.021 2.551", "H -0.030 4.528 -0.540", "H -1.236 3.873 1.429", "H -2.175 3.472 -0.741", "H 1.614 -0.203 -2.509", "H -0.512 0.874 -3.235", "H 1.515 2.256 -2.828", "H -0.151 -2.104 2.836", "H 0.870 -3.056 0.998", "H 1.634 -3.486 2.281", "H 1.644 -1.784 -0.763", "H 0.308 -2.412 -1.229", "H -1.648 -1.379 -1.731", "H -0.864 -1.701 -3.040"], "saddle 2": ["O -0.277 -0.111 2.882", "Si 0.700 -0.141 1.453", "Si 1.550 0.104 -0.927", "Si 3.048 -1.662 -1.314", "Si 2.700 2.026 -1.602", "Ge -0.175 -0.221 -2.552", "O -0.822 2.210 1.767", "O 0.097 1.340 0.799", "O -2.405 -1.743 2.691", "O -2.992 -1.042 0.118", "O -3.075 1.676 0.316", "H -1.596 -1.176 2.817", "H 2.070 -0.079 2.042", "H 0.343 -1.555 1.105", "H 2.432 -2.981 -0.987", "H 4.270 -1.543 -0.467", "H 3.520 -1.754 -2.727", "H 1.799 3.214 -1.639", "H 3.327 1.925 -2.953", "H 3.802 2.353 -0.651", "H -1.144 0.985 -2.613", "H -1.045 -1.456 -2.194", "H 0.322 -0.461 -4.001", "H -2.255 -1.311 -0.452", "H -1.683 2.073 1.292", "H -2.097 -2.654 2.807", "H -3.916 1.886 0.749", "H -2.759 -1.369 1.025", "H -3.068 0.687 0.231", "H -0.670 0.781 2.984"], "the products' complex": ["O -0.678 -0.035 1.638", "Si 0.862 -0.457 1.688", "Si 1.695 -0.358 -1.313", "Si 3.312 -1.694 -2.368", "Si 2.460 1.866 -1.220", "Ge -0.326 -0.408 -2.605", "O -1.429 2.303 0.599", "O 1.437 -0.963 0.209", "O -2.509 -1.433 0.353", "O -2.187 0.491 3.748", "O -4.325 -0.728 2.378", "H -1.777 -0.914 0.807", "H 1.738 0.683 2.095", "H 1.124 -1.608 2.596", "H 2.855 -3.107 -2.464", "H 4.599 -1.671 -1.620", "H 3.558 -1.184 -3.744", "H 1.434 2.762 -0.619", "H 2.739 2.338 -2.603", "H 3.709 1.987 -0.420", "H -1.420 0.488 -1.988", "H -0.887 -1.843 -2.707", "H -0.046 0.096 -4.037", "H -2.255 1.456 3.800", "H -0.894 2.437 -0.197", "H -2.648 -0.977 -0.490", "H -3.666 -0.259 2.937", "H -1.569 0.316 2.976", "H -3.789 -1.011 1.603", "H -1.118 1.427 0.965"]}, "run_times": ["search by a learned potential (OrbMol-v2) plus a model of solvation (30 atoms): 1,215 s on 32 vCPUs (Intel Xeon).", "convergence of saddles, with the descents to their ends, by B3LYP-D4 in C-PCM water, in PySCF, 7 runs (30 atoms): 760 to 1,878 s each on 16 vCPUs (AMD EPYC, Intel Xeon).", "relaxation of the lowest candidates by B3LYP-D4 in C-PCM water, in PySCF, 3 runs (30 atoms): 632 to 811 s each on 16 vCPUs (AMD EPYC, Intel Xeon).", "vibrations by B3LYP-D4 in C-PCM water, in PySCF, 5 runs (30 atoms): 723 to 1,160 s each on 32 vCPUs (AMD EPYC, Intel Xeon).", "def2-TZVPD single points in PySCF, in four functionals in SMD water, and in ωB97M-V also in C-PCM and a vacuum, 10 runs (30 atoms): 553 to 1,130 s each on 8 vCPUs (AMD EPYC, Intel Xeon).", "search by a learned potential (OrbMol-v2) plus a model of solvation, 3 runs (12 to 19 atoms): 30 to 329 s each on 16 vCPUs (AMD EPYC, Intel Xeon).", "relaxation of the lowest candidates by B3LYP-D4 in C-PCM water, in PySCF, 2 runs (18 to 19 atoms): 177 to 290 s each on 8 vCPUs (AMD EPYC).", "vibrations by B3LYP-D4 in C-PCM water, in PySCF, 2 runs (18 to 19 atoms): 247 to 288 s each on 16 vCPUs (AMD EPYC).", "relaxation of the lowest candidates by B3LYP-D4 in C-PCM water, in PySCF, 3 runs (3 to 12 atoms): 17 to 139 s each on 4 vCPUs (AMD EPYC).", "vibrations by B3LYP-D4 in C-PCM water, in PySCF, 3 runs (3 to 12 atoms): 7 to 170 s each on 4 vCPUs (AMD EPYC).", "search by a learned potential (OrbMol-v2) plus a model of solvation, 2 runs (3 to 4 atoms): 10 to 60 s each on 4 vCPUs (AMD EPYC).", "def2-TZVPD single points in PySCF, in four functionals in SMD water, and in ωB97M-V also in C-PCM and a vacuum, 5 runs (3 to 19 atoms): 18 to 390 s each on 4 vCPUs (AMD EPYC, Intel Xeon)."]}